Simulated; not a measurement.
{"formula": "TiNbN2", "space_group": "P4/mmm", "property": "dilute substitutional solute", "of": {"solute": "Cu"}, "method": {"name": "r²SCAN supercell, relaxed in a fixed cell and corrected for its strain", "program": "dft", "known_error": "In pure non-magnetic metals, plain r²SCAN missed 22 measured heats of solution by 0.13 eV on average and up to 0.5, 32 changes of volume by 0.6 Å³ and up to 3.8, with transition metals' the worst, and 18 bindings with a vacancy by 0.07 eV and up to 0.2, and all three heats at saturation were 0.3 to 0.7 eV too high; no compound was checked."}, "notes": ["One atom of Cu took the place of one of Nb or Ti or N in a supercell of 72 atoms that repeats every 9.7 Å, and the atoms were relaxed in the fixed cell. Each of four unlike sites was calculated.", "No site between the atoms was calculated. Each relaxation kept its starting symmetry, so a lower form with less would have been missed. Zero-point motion and the entropy of vibrations are left out.", "An element's sites are numbered in the order in which the structure lists them."], "caution": "The crystal's structure or ground state is in some doubt; see the notes after the results.", "structure": {"cell": {"a": 3.066, "c": 4.324}, "sites": [["Ti", "1a", 0, 0, 0], ["Nb", "1d", 0.5, 0.5, 0.5], ["N", "1b", 0, 0, 0.5], ["N", "1c", 0.5, 0.5, 0]], "relaxed_in": "r²SCAN", "starting_structure": "an ordered model of a disordered alloy, made by putting other elements into a structure from the Materials Project or the Crystallography Open Database and relaxing it with the learned potential PET-OMat"}, "values": {"replaces": "Nb", "heat_of_solution_from_its_element_eV": 0.78, "chemical_potential_of_the_replaced_atom_for_that_heat_from_its_element_eV": -1.65, "heat_of_solution_at_saturation_eV": 0.78, "change_of_volume_Å3_per_solute_atom": -1.8}, "ground_state": {"method": "r²SCAN", "program": "dft", "energy_above_hull_meV_per_atom": 119, "magnetic_order": "none"}, "notes_on_the_results": {"notes": ["Its heat of solution on Nb is 0.78 eV, counted from fcc Cu (space group Fm-3m). That is for the growth of the host that favours the solute most, with a chemical potential, counted from the element at 0 K, of −1.65 eV for Nb, in equilibrium with N₂ gas at 1000 K and 1 bar and solid TiN from the Materials Project. It would be 1.12 eV on Ti, 3.23 eV on N2 and 3.46 eV on N1, in the growth that favours each. So those differences aren't site preferences. In a growth in which the host is poorest in Nb, the Cu prefers the site of Nb to that of Ti by 0.34 eV. In a growth in which the host is poorest in Ti, the Cu prefers the site of Nb to that of Ti by 0.34 eV. In a growth in which the host is poorest in N, the Cu prefers the site of Nb to that of Ti by 0.34 eV. None of the compounds of Cu that were calculated would form first in that growth, so the heat at saturation is the same. The higher that is, the less dissolves. The host lies 119 meV per atom above its competing phases, which set the chemical potentials. Its own atoms' are on average that much higher, and one element's may be several times that, which would shift the heats.", "Relaxing moves the nearest atoms: 6 N by 0.03 Å outwards on average. By the cell's stress and the host's bulk modulus, each atom of Cu would shrink the crystal by 1.8 Å³, or 18% of a mean atom's volume. The Cu has next to no moment.", "The remaining notes are on the crystal's structure and ground state.", "Another structure of this formula, one from the Materials Project in space group R-3m, lies 20 meV per atom below the crystal."]}, "run_times": {"this_property": ["Choice of a supercell: 6 s on 16 vCPUs (Intel Xeon).", "r²SCAN single point (4 atoms, 3,888 k-points): 26 s on 4 vCPUs (AMD EPYC 9R45).", "r²SCAN single point, 14 runs: from 14 s (4 atoms, 3,888 k-points) to 3.7 min (72 atoms, 6×6×6 k-mesh) on 16 vCPUs (AMD EPYC), summing to 30 min.", "r²SCAN relaxation in a fixed cell, 8 runs (72 atoms, 3×3×3 k-mesh): from 47 s (6 steps) to 1.7 min (12 steps) on 16 vCPUs (AMD EPYC), summing to 9.7 min.", "Together these used 11 vCPU-hours.", "Its runs, timed or not, include those on the perfect crystal, but not any shared ones behind its elements' energies and its competing phases."]}}